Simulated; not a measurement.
{"formula": "CeIrGe", "space_group": "Pnma", "property": "relaxed structure and formation energy", "method": {"name": "r²SCAN", "program": "dft", "known_error": "On alloys and other crystals with few anions or none in our tests, it missed measured formation enthalpies by 0.05 eV per atom and volumes by 1.5% on average."}, "notes": ["A learned potential took the relaxation's first steps, and DFT finished it. No distortion of lower symmetry was looked for, except any that an order of spins or orbitals brings, so the crystal may be unstable against one.", "The values with spin–orbit coupling rest on a further run, with no atom moved and the spins started along c. All the others leave it out.", "The hull is built from a list of measured and predicted phases of these elements, in the same method. Most of those were relaxed by a learned potential and then loosely by DFT, which in a few left the potential's cell as it was.", "In our tests the cohesive energies of 22 transition metals missed by 0.4 eV per atom on average, and a compound carries its elements' errors in proportion.", "The states at the Fermi level are averaged over about 0.1 eV.", "The formation energy is relative to fcc Ce, fcc Ir and diamond Ge.", "r²SCAN leaves the 4f electron of trivalent Ce at the Fermi level, which can make an insulator a metal. A partly filled 4f shell has several states in r²SCAN, and a calculation can end in one that is up to 0.1 eV per atom above the lowest.", "r²SCAN can give a metal moments that are too large, or that the real one lacks, and can choose the wrong order.", "The moment on Ce is the spin alone, without the orbital moment, which opposes the spin and is usually larger."], "values": {"formation_energy_eV_per_atom": -0.933, "energy_above_hull_meV_per_atom": 0, "cohesive_energy_eV_per_atom": 5.93, "band_gap_eV": 0.0, "states_at_fermi_level_per_eV_per_atom": 1.29, "unenhanced_sommerfeld_coefficient_mJ_per_K2_per_mol_of_atoms": 3.05, "density_g_per_cm3": 11.39, "volume_Å3_per_atom": 19.69, "magnetic_order": "ferromagnetic", "kind_of_order_is_decided_in_this_method": true, "net_moment_μB_per_formula_unit": 0.86, "formation_energy_with_spin_orbit_eV_per_atom": -0.934, "band_gap_with_spin_orbit_eV": 0.0, "states_at_fermi_level_with_spin_orbit_per_eV_per_atom": 1.21, "dimensions_of_bonding": 3, "is_polar": false, "nearest_neighbours_Å": {"Ir–Ge": 2.57, "Ce–Ir": 2.91}, "neighbours": {"Ce": "6 Ir at 2.91 to 3.36 Å, 6 Ge at 3.07 to 3.23 Å and 4 Ce (2 at 3.64 and 2 at 3.73 Å)", "Ir": "4 Ge (2 at 2.57, 1 at 2.59 and 1 at 2.76 Å) and 6 Ce at 2.91 to 3.36 Å", "Ge": "4 Ir (2 at 2.57, 1 at 2.59 and 1 at 2.76 Å) and 6 Ce at 3.07 to 3.23 Å"}, "shortest_distances_of_other_pairs_Å": {"Ge–Ge": 3.56, "Ir–Ir": 3.97}, "lowest_mixture_of_other_formulas": [{"formula": "Ce3Ir2Ge3", "space_group": "Cmcm", "share_of_atoms": 0.485, "formation_energy_eV_per_atom": -0.925, "structure_is_by_analogy": true}, {"formula": "Ce3Ir4Ge4", "space_group": "Immm", "share_of_atoms": 0.333, "formation_energy_eV_per_atom": -0.904, "structure_is_by_analogy": true}, {"formula": "Ce2Ir3Ge", "space_group": "R-3m", "share_of_atoms": 0.182, "formation_energy_eV_per_atom": -0.878, "structure_is_from": "Alexandria"}], "energy_above_that_mixture_meV_per_atom": -24}, "measured": ["Measured at an unlisted temperature: a = 7.072 Å, b = 4.374 Å and c = 7.573 Å (Gaudin et al., Chemistry of Materials 17, 2693, 2005; COD 4002635). The relaxed volume is 0.8% larger. In the measured cell, the relaxed fractional coordinates put every atom within 0.04 Å of its measured place.", "Measured: volume 19.52 Å³/atom (diffraction)."], "structure": {"cell": {"a": 7.11, "b": 4.407, "c": 7.54}, "sites": [["Ce", "4c", 0.016, 0.25, 0.1992], ["Ir", "4c", 0.2874, 0.25, 0.9109], ["Ge", "4c", 0.176, 0.25, 0.5834]], "relaxed_in": "r²SCAN", "before_relaxation": {"source": "a measured one from the Crystallography Open Database", "space_group": "Pnma", "cell": {"a": 7.072, "b": 4.374, "c": 7.573}, "sites": [["Ce", "4c", 0.0111, 0.25, 0.1992], ["Ir", "4c", 0.2917, 0.25, 0.9107], ["Ge", "4c", 0.1805, 0.25, 0.5841]]}}, "notes_on_the_results": {"notes": ["Another structure of this formula, one built by analogy with a form of CeIrSn, in space group P-62m, lies 9 meV per atom above the crystal.", "The relaxed crystal is itself among the listed phases, one from the Materials Project, and the Materials Project or the COD lists a sample in its space group."]}, "run_times": {"relaxation_and_ground_state": ["r²SCAN single point, 2 runs (12 atoms): 63 s (180 k-points, light settings) and 77 s (54 k-points, spin-polarised) on 4 vCPUs (AMD EPYC).", "r²SCAN single point, 15 runs (spin-polarised): from 45 s (12 atoms, 180 k-points, light settings) to 20 min (48 atoms, 96 k-points, light settings) on 16 vCPUs, summing to 46 min.", "r²SCAN relaxation (12 atoms, 168 k-points, spin-polarised, 7 steps): 4.5 min on 16 vCPUs (AMD EPYC).", "r²SCAN single point with band energies (12 atoms, 384 k-points, bands at 198 k-points, spin-polarised): 3.1 min on 16 vCPUs (AMD EPYC).", "r²SCAN single point with density of states (12 atoms, 108 k-points, 864-point k-mesh for the density of states, spin-polarised): 72 s on 16 vCPUs (AMD EPYC).", "r²SCAN+SOC single point with density of states (12 atoms, 108 k-points, 864-point k-mesh for the density of states): 9.2 min on 16 vCPUs (AMD EPYC).", "Together these used 17 vCPU-hours."]}}